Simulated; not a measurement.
{"series": "H in the N vacancy → the vacancy + H on a nearby anion, in a cell of charge +2, at the vacancy that N245 leaves in a stack of Si₃N₄ on the polar faces of Al₀.₂₅Ga₀.₇₅N, and in stacks of the same bonding, by the channel's share of Al", "what_changes": "the channel's share of Al", "about": "These values are gathered from the members' own records, and the series may have further members that aren't given here. A pair of members is compared in the methods that have both. The methods disagree on it if two put it in opposite orders, each by more than any stated margin, and it's otherwise too close to tell if one is within that margin. Signs are counted likewise. A percentage is null where the mean size is within the margin. Agreement between methods doesn't show that they're right.", "quantities": [{"quantity": "the barrier from the start, in eV", "methods_and_checks": ["Plane-wave PAW DFT, with waves that fade out about a cutoff of 510 eV and end at 561, the one k-point (¼, ¼, ¼) and 0.01 eV of Gaussian smearing. A learned potential proposed each route, and r²SCAN and HSE06 each relaxed its ends and its elastic band, unless a member's note says otherwise. The other hybrids are single points on HSE06's path, and the other functionals on r²SCAN's. Each member has its own lowest route, so the partner atoms can differ, as well as what the series changes. A route has a start and an end. Each is this route's own local minimum, with the reactants or the products side by side, and their lowest form can lie well under it. Against 10 measured activation energies of H₂'s reaction with dangling bonds and of the H's loss, with zero-point terms, HSE06 was 0.35 eV off on average (16% of their size). That missed our marks, but beat predicting no change between like cases. The others' mean misses were: HISS 0.36 eV (17%), r²SCAN 0.39 eV (18%). At the Si and Ge of a channel, its barriers counted from H₂ in the gas were on average 0.33 eV too low (21%), and its energies to free an H atom 0.48 eV too high (18%). Some of the measured barriers count from H₂ dissolved in the oxide, which could move that first error by 0.1 eV (6%) either way. Those are all in Si, SiGe, SiC or SiO₂, and no other material's, passivant's or step's energy was checked."], "members": [{"member": "0%: a vacancy of N, with GaN"}, {"member": "25%: a vacancy of N, with Al₀.₂₅Ga₀.₇₅N", "note": "In r²SCAN another route's end, with the products placed otherwise, lies 0.18 eV under this one's, so the barrier from there is that much higher."}]}, {"quantity": "the reverse barrier, in eV", "methods_and_checks": ["Plane-wave PAW DFT, with waves that fade out about a cutoff of 510 eV and end at 561, the one k-point (¼, ¼, ¼) and 0.01 eV of Gaussian smearing. A learned potential proposed each route, and r²SCAN and HSE06 each relaxed its ends and its elastic band, unless a member's note says otherwise. The other hybrids are single points on HSE06's path, and the other functionals on r²SCAN's. Each member has its own lowest route, so the partner atoms can differ, as well as what the series changes. A route has a start and an end. Each is this route's own local minimum, with the reactants or the products side by side, and their lowest form can lie well under it. Against 10 measured activation energies of H₂'s reaction with dangling bonds and of the H's loss, with zero-point terms, HSE06 was 0.35 eV off on average (16% of their size). That missed our marks, but beat predicting no change between like cases. The others' mean misses were: HISS 0.36 eV (17%), r²SCAN 0.39 eV (18%). At the Si and Ge of a channel, its barriers counted from H₂ in the gas were on average 0.33 eV too low (21%), and its energies to free an H atom 0.48 eV too high (18%). Some of the measured barriers count from H₂ dissolved in the oxide, which could move that first error by 0.1 eV (6%) either way. Those are all in Si, SiGe, SiC or SiO₂, and no other material's, passivant's or step's energy was checked."], "members": [{"member": "0%: a vacancy of N, with GaN", "HSE06": 1.99, "HISS": 2.17, "r²SCAN": 1.87}, {"member": "25%: a vacancy of N, with Al₀.₂₅Ga₀.₇₅N", "note": "In r²SCAN another route's end, with the products placed otherwise, lies 0.18 eV under this one's, so the barrier from there is that much higher.", "HSE06": 1.39, "HISS": 1.48, "r²SCAN": 1.28}], "agreement": {"margin": 0.05, "all methods": {"on_each_member's_sign": {"agree": 2, "disagree": 0}, "on_each_pair's_order": {"agree": 1, "disagree": 0}}, "HISS against HSE06": {"on_each_member's_sign": {"agree": 2, "disagree": 0}, "on_each_pair's_order": {"agree": 1, "disagree": 0}, "mean_difference": 0.135, "mean_absolute_difference_as_percent_of_the_mean_size": 8.0, "mean_absolute_difference_in_changes_between_members_as_percent_of_their_mean_size": 15.0}, "r²SCAN against HSE06": {"on_each_member's_sign": {"agree": 2, "disagree": 0}, "on_each_pair's_order": {"agree": 1, "disagree": 0}, "mean_difference": -0.115, "mean_absolute_difference_as_percent_of_the_mean_size": 6.8, "mean_absolute_difference_in_changes_between_members_as_percent_of_their_mean_size": 1.7}}}, {"quantity": "the reaction energy, in eV", "methods_and_checks": ["Plane-wave PAW DFT, with waves that fade out about a cutoff of 510 eV and end at 561, the one k-point (¼, ¼, ¼) and 0.01 eV of Gaussian smearing. A learned potential proposed each route, and r²SCAN and HSE06 each relaxed its ends and its elastic band, unless a member's note says otherwise. The other hybrids are single points on HSE06's path, and the other functionals on r²SCAN's. Each member has its own lowest route, so the partner atoms can differ, as well as what the series changes. A route has a start and an end. Each is this route's own local minimum, with the reactants or the products side by side, and their lowest form can lie well under it. Against 10 measured activation energies of H₂'s reaction with dangling bonds and of the H's loss, with zero-point terms, HSE06 was 0.35 eV off on average (16% of their size). That missed our marks, but beat predicting no change between like cases. The others' mean misses were: HISS 0.36 eV (17%), r²SCAN 0.39 eV (18%). At the Si and Ge of a channel, its barriers counted from H₂ in the gas were on average 0.33 eV too low (21%), and its energies to free an H atom 0.48 eV too high (18%). Some of the measured barriers count from H₂ dissolved in the oxide, which could move that first error by 0.1 eV (6%) either way. Those are all in Si, SiGe, SiC or SiO₂, and no other material's, passivant's or step's energy was checked."], "members": [{"member": "0%: a vacancy of N, with GaN", "HSE06": 0.37, "HISS": 0.46, "r²SCAN": 0.48}, {"member": "25%: a vacancy of N, with Al₀.₂₅Ga₀.₇₅N", "note": "In r²SCAN another route's end, with the products placed otherwise, lies 0.18 eV under this one's, so the barrier from there is that much higher.", "HSE06": 0.39, "HISS": 0.37, "r²SCAN": 0.55}], "agreement": {"margin": 0.05, "all methods": {"on_each_member's_sign": {"agree": 2, "disagree": 0}, "on_each_pair's_order": {"agree": 0, "disagree": 1}}, "HISS against HSE06": {"on_each_member's_sign": {"agree": 2, "disagree": 0}, "on_each_pair's_order": {"agree": 0, "disagree": 0, "too_close_to_tell": 1}, "mean_difference": 0.035, "mean_absolute_difference_as_percent_of_the_mean_size": 14.5, "mean_absolute_difference_in_changes_between_members_as_percent_of_their_mean_size": null}, "r²SCAN against HSE06": {"on_each_member's_sign": {"agree": 2, "disagree": 0}, "on_each_pair's_order": {"agree": 0, "disagree": 0, "too_close_to_tell": 1}, "mean_difference": 0.135, "mean_absolute_difference_as_percent_of_the_mean_size": 35.5, "mean_absolute_difference_in_changes_between_members_as_percent_of_their_mean_size": null}}}]}